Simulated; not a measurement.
{"formula": "Sr3PdCu", "space_group": "P2_1/m", "property": "plasma frequency and Fermi velocity", "method": {"name": "r²SCAN", "program": "The DFT code and BoltzTraP2 26.3.1", "known_error": "In our tests on 28 metals, its plasma frequencies missed the measured ones by 13% in the median and were mostly too high, most of all in the magnets Fe and FeSn, at 1.7 and 2.6 times the measured."}, "notes": ["BoltzTraP2 interpolated the bands from 3600 irreducible k-points. The sums over the Fermi surface are at 300 K, without spin–orbit coupling. The plasma frequency is Drude's, unscreened. All electrons are taken to have one mean free path λ, which isn't calculated. Correlations that make electrons heavier are left out."], "values": {"plasma_frequency_eV": 3.16, "rms_fermi_velocity_1e5_m_per_s": 4.62, "resistivity_times_mean_free_path_1e-16_ohm_m2": 24.2, "lowest_plasma_frequency_eV": 2.83, "highest_plasma_frequency_eV": 3.45, "resistivity_times_mean_free_path_along_best_axis_1e-16_ohm_m2": 21.6, "resistivity_times_mean_free_path_along_worst_axis_1e-16_ohm_m2": 27.8}, "structure": {"cell": {"a": 7.345, "b": 4.217, "c": 11.051, "beta": 103.15}, "sites": [["Sr", "2e", 0.2277, 0.25, 0.0699], ["Sr", "2e", 0.2609, 0.25, 0.4331], ["Sr", "2e", 0.7556, 0.25, 0.2466], ["Pd", "2e", 0.9296, 0.25, 0.7791], ["Cu", "2e", 0.5691, 0.25, 0.7186]], "relaxed_in": "r²SCAN", "starting_structure": "a calculated one from the Alexandria database"}, "ground_state": {"method": "r²SCAN", "program": "dft", "energy_above_hull_meV_per_atom": 57, "magnetic_order": "none"}, "notes_on_the_results": {"notes": ["The plasma frequency is 3.45 eV along a, 3.17 normal to the ab plane and 2.83 along b, with a root mean square of 3.16. On their own k-mesh, these sums have 0.60 states per eV and atom at the Fermi level.", "The resistivity times λ is 21.6 × 10⁻¹⁶ Ω m² at 19° from [10−1], 24.1 at 4° from [101] and 27.8 along b, with a harmonic mean of 24.2."]}, "run_times": {"this_property": ["r²SCAN single point with band energies, 11 runs (10 atoms, 144 k-points): from 10 s (bands at 77 k-points) to 65 s (bands at 1,284 k-points) on 16 vCPUs, summing to 5.8 min.", "BoltzTraP2, band interpolation and Boltzmann transport, 4 runs (10 atoms, 7 bands): from 3 s (77 irreducible k-points) to 8 s (1,284 irreducible k-points) on 4 vCPUs (AMD EPYC), summing to 19 s.", "BoltzTraP2, band interpolation and Boltzmann transport (10 atoms, 7 bands, 3,600 irreducible k-points): 40 s on 32 vCPUs (AMD EPYC).", "Together these used 1.9 vCPU-hours."]}}